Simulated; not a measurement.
{"formula": "Ca2Pd3GaSi4", "space_group": "P-4m2", "property": "electric field gradients and quadrupole couplings", "method": {"name": "r²SCAN", "program": "our DFT code", "known_error": "In our tests on 74 crystals, 83 quadrupole couplings of various elements lay typically 10% from the measured ones, and within 25% four times in five, though small ones can be far off."}, "notes": ["The gradients are for atoms at rest. Vzz is the tensor's principal value of largest size. A coupling is the size of eQVzz/h, for the isotope's tabulated quadrupole moment Q (Stone, IAEA, INDC(NDS)-0833, 2021). A site's number counts its element's sites in the structure's order."], "caution": "Some of these results are doubtful; see the notes after them.", "structure": {"cell": {"a": 4.106, "c": 10.403}, "sites": [["Ca", "2g", 0, 0.5, 0.2529], ["Pd", "1a", 0, 0, 0], ["Pd", "2g", 0, 0.5, 0.6264], ["Ga", "1b", 0.5, 0.5, 0], ["Si", "1c", 0.5, 0.5, 0.5], ["Si", "1d", 0, 0, 0.5], ["Si", "2g", 0, 0.5, 0.8583]], "relaxed_in": "r²SCAN", "starting_structure": "a calculated one from the Alexandria database"}, "values": {"sites": {"Ca": {"Vzz_1e21_V_per_m2": 1.59, "asymmetry": 0.33, "isotope": "43Ca", "quadrupole_coupling_size_MHz": 1.57, "highest_NQR_line_MHz": 0.333}, "Pd1": {"Vzz_1e21_V_per_m2": -2.81, "asymmetry": 0.0, "isotope": "105Pd", "quadrupole_coupling_size_MHz": 44.8, "highest_NQR_line_MHz": 13.5}, "Pd2": {"Vzz_1e21_V_per_m2": -3.4, "asymmetry": 0.16, "isotope": "105Pd", "quadrupole_coupling_size_MHz": 54.3, "highest_NQR_line_MHz": 16.2}, "Ga": {"Vzz_1e21_V_per_m2": -3.96, "asymmetry": 0.0, "Vzz_axis": "along c", "isotope": "69Ga", "quadrupole_coupling_size_MHz": 16.4, "highest_NQR_line_MHz": 8.19}, "Si1": {"Vzz_1e21_V_per_m2": -3.23, "asymmetry": 0.0}, "Si2": {"Vzz_1e21_V_per_m2": -2.77, "asymmetry": 0.0}, "Si3": {"Vzz_1e21_V_per_m2": 0.86, "asymmetry": 0.12}}}, "ground_state": {"method": "r²SCAN", "program": "our DFT code", "energy_above_hull_meV_per_atom": 29, "magnetic_order": "none"}, "notes_on_the_results": {"notes": ["By Löwdin's projections, Ga's p orbital along the axis of Vzz holds 0.82 electrons, and the two across it 0.75 each on average. These counts move charge from anions to cations, so they compare only between sites with like neighbours, and to about 0.03 electron. In our tests an imbalance of under 0.2 electron followed the gradient poorly.", "The gradient at Pd1 and Pd2 is what is left of large parts that cancel. In our repeats of gradients over 0.3 × 10²¹ V/m² that passed our other checks, our DFT code's and VASP's sizes differed by over a quarter at 3 of 36 sites of Pd and 12 of 55 of Pt.", "At Ca, Pd1, Pd2, Si1, Si2 and Si3, a coarser mesh of k-points may change the gradient by up to a quarter, or by 0.04 × 10²¹ V/m² where it is small."]}, "run_times": {"this_property": ["Our DFT code, r²SCAN single point with electric field gradients (10 atoms, 2,250 k-points): 20 s on 16 vCPUs (AMD EPYC).", "Our DFT code, r²SCAN single point with electric field gradients (10 atoms, 1,024 k-points): 32 s on 4 vCPUs (AMD EPYC).", "Our DFT code, r²SCAN single point (10 atoms, 486 k-points): 30 s on 4 vCPUs (AMD EPYC).", "Together these used 9.5 vCPU-minutes."]}}